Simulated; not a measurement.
{"material": "Pm-3m VIr₃(100) on Pnma Ni₂Si(001)", "family": "joints between two conductors", "design": {"substrate": "Ni2Si", "film": "VIr3", "fit": 1}, "method": "One abrupt interface between two stoichiometric slabs in vacuum, at 0 K, with the film strained to the substrate. Indices are on the axes of each space group's standard setting. Each crystal was relaxed beforehand in r²SCAN+rVV10 in VASP. The learned potential PET-MAD ranked its faces and endings, and with D3 chose the arrangement, and but for magnetic metals and some other magnets set the film's thinning and inner displacements and each slab's far face, which DFT holds as they are. r²SCAN+rVV10 in our DFT code (PAW, 480 eV, dipole correction) relaxed up to 6 Å on each side of the interface, and the same atoms of each slab alone, for up to three pairs of endings. The values are those of the pair with the highest work of separation less the cost of its two cuts, which is the potential's less what the bare slabs gain in DFT.", "check_against_measurements": {"summary": "The works were compared with published values for 30 pairs. The 6 pairs of solid elements, whose values rest on estimated surface energies, were 0.27 J/m² off (root mean square), but the 24 of a metal on a carbide, nitride or boride, mostly measured as liquid drops and then raised by 28% (the median by which the solid metals' calculated surface energies exceed their liquids' measured surface tensions), were 1.3 J/m² too high on average, and their differences hardly beat predicting none (1.15 against 1.26 J/m²). The work functions of 41 faces, nearly all of elements, were 0.31 eV off, and 0.11 eV too low on average. Works between other compounds, and the distance, are unchecked. About a fifth of the library was added after this comparison: most of its magnets, ordered alloys and semimetals, every crystal of over 24 atoms, and those with Pr, Nd or a noble gas.", "properties": {"work of separation": {"bar": "missed, with an error in a change of 1.18 J/m², against a bar of 0.45 and 1.44 for predicting no change", "least_change_taken_as_resolved": "1.45 J/m²"}, "contact potential": {"bar": "missed, with an error in a change of 0.41 eV, against a bar of 0.30 and 0.82 for predicting no change", "least_change_taken_as_resolved": "0.45 eV"}}}, "warnings": ["Nothing tests how far the two crystals would react in time, or whether this interface could be grown. Other faces, endings or oxygen contents can give very different values."], "substrate": {"formula": "Ni2Si", "space_group": "Pnma", "lattice_lengths_A": [4.913, 3.698, 6.996], "face": "(001)", "cells_in_the_ending": 1, "outer_planes_before_relaxing": "Ni, Si at 0.6 Å, Ni at 1.0 Å, Ni at 1.9 Å", "on_the_relaxed_bare_face": "each element's outermost atom lies at a depth of 0.0 Å for Ni and 0.4 Å for Si", "bare_work_function_eV": 4.74}, "film": {"formula": "VIr3", "space_group": "Pm-3m", "lattice_lengths_A": [3.8, 3.8, 3.8], "face": "(100)", "cells_in_the_ending": 1, "outer_planes_before_relaxing": "VIr, Ir₂ at 1.9 Å", "on_the_relaxed_bare_face": "each element's outermost atom lies at a depth of 0.0 Å for Ir and 0.0 Å for V", "note": "The lattice lengths are the unstrained crystal's, and the bare levels the strained film's.", "bare_work_function_eV": 5.34}, "fit": "4 cells of VIr₃(100) on 3 of Ni₂Si(001), with [010] along [010], in 54.5 Å² and 136 atoms; the film is strained by −2.7% and −3.0% in the plane and +2.1% along its normal", "values": {"work_of_separation_J_per_m2": 4.98, "shortest_distance_across_A": 2.19, "contact_potential_eV": 0.6}, "standard_errors": {}, "definitions": {"work_of_separation_J_per_m2": "The energy to part the interface into two relaxed slabs, with the film still strained.", "shortest_distance_across_A": "The shortest distance between an atom of the substrate and one of the film.", "contact_potential_eV": "The film's work function less the substrate's, on the bare faces that join."}, "search": ["the learned potential PET-MAD, with D3's dispersion, relaxed 48 placings of 6 pairs of endings, and has a work of separation of 5.28 J/m² for this one", "Ni₂Si ends, before relaxing and in one cell of its face, in Ni, Si at 0.6 Å, Ni at 1.0 Å, Ni at 1.9 Å", "VIr₃ ends, before relaxing and in one cell of its face, in VIr, Ir₂ at 1.9 Å"], "other_endings": ["in the same DFT with Ni₂Si ending in Ni, Si at 0.4 Å, Ni at 1.0 Å, Ni at 1.6 Å, which ranks 0.29 J/m² behind: contact potential +0.78 eV and work of separation 4.69 J/m², with a bare work function of 4.56 eV for Ni₂Si and V–Ni nearest across (its joined cell's furthest atom, of Si, moved 1.37 Å; less sure, for a rearranged joined cell)", "in the same DFT with Ni₂Si ending in Si, Ni at 0.4 Å, Ni at 1.2 Å, Si at 1.6 Å and VIr₃ ending in Ir₂, VIr at 1.9 Å, which ranks 0.33 J/m² behind: contact potential +0.22 eV and work of separation 4.66 J/m², with a bare work function of 5.01 eV for Ni₂Si, a bare work function of 5.24 eV for VIr₃ and Ir–Si nearest across (its joined cell's furthest atom, of Ir, moved 0.86 Å)"], "bonding": "shortest distance across 2.19 Å (V–Ni, the film's atom first); contacts within 1.17 times their covalent radii and 0.7 Å of both atoms' shortest: V–Ni 11.0 per nm² at 2.19–3.16 Å, Ir–Si 7.3 per nm² at 2.32–2.67 Å, Ir–Ni 16.5 per nm² at 2.51–2.71 Å, V–Si 11.0 per nm² at 2.71–3.00 Å", "structure": {"cell_A": [[3.698, 0.0, 0.0], [0.0, 14.739, 0.0], [0.0, 0.0, 43.2]], "symbols": "Ni Si Ni Ni Si Ni Ni Si Ni Ni Si Ni Ni Si Ni Ni Si Ni Ni Si Ni Ni Si Ni Ni Si Ni Ni Si Ni Ni Si Ni Ni Si Ni Ni Si Ni Ni Si Ni Ni Si Ni Ni Si Ni Ni Si Ni Ni Si Ni Ni Si Ni Ni Si Ni Ni Si Ni Ni Si Ni Ni Si Ni Ni Si Ni Ir Ir V Ir Ir Ir V Ir Ir Ir V Ir Ir Ir V Ir Ir Ir V Ir Ir Ir V Ir Ir Ir V Ir Ir Ir V Ir Ir Ir V Ir Ir Ir V Ir Ir Ir V Ir Ir Ir V Ir Ir Ir V Ir Ir Ir V Ir Ir Ir V Ir Ir Ir V Ir", "substrate_atoms": 72, "positions_from_the_learned_potential_A": [[0.92, 4.71, 7.51], [2.77, 0.96, 8.0], [2.77, 3.28, 8.38], [0.92, 1.69, 9.17], [0.92, 3.92, 9.6], [2.77, 0.26, 10.28], [2.77, 2.71, 10.84], [0.92, 1.48, 11.47], [0.92, 4.1, 11.87], [2.77, 0.84, 12.7], [2.77, 3.48, 13.08], [0.92, 2.25, 13.73], [0.92, 4.7, 14.34], [2.77, 1.03, 14.98], [2.77, 3.3, 15.34], [0.92, 1.64, 16.15], [0.93, 3.91, 16.58], [2.77, 0.27, 17.24], [2.77, 2.79, 17.8], [0.92, 1.6, 18.37], [0.92, 4.09, 18.9], [2.77, 1.01, 19.69], [2.77, 3.62, 20.36], [0.92, 2.24, 20.52], [0.92, 9.62, 7.51], [2.77, 5.88, 8.0], [2.77, 8.19, 8.38], [0.92, 6.6, 9.17], [0.92, 8.83, 9.6], [2.77, 5.17, 10.28], [2.77, 7.62, 10.84], [0.92, 6.39, 11.47], [0.92, 9.02, 11.87], [2.77, 5.75, 12.7], [2.77, 8.4, 13.08], [0.92, 7.16, 13.73], [0.92, 9.62, 14.34], [2.77, 5.94, 14.98], [2.77, 8.28, 15.39], [0.92, 6.64, 16.11], [0.92, 8.87, 16.7], [2.77, 5.17, 17.1], [2.77, 7.63, 17.83], [0.92, 6.3, 18.27], [0.92, 8.78, 19.13], [2.77, 5.64, 19.45], [2.77, 7.93, 20.32], [0.92, 6.46, 20.54], [0.92, 14.53, 7.51], [2.77, 10.79, 8.0], [2.77, 13.1, 8.38], [0.92, 11.51, 9.17], [0.92, 13.74, 9.6], [2.77, 10.08, 10.28], [2.77, 12.53, 10.84], [0.92, 11.3, 11.47], [0.92, 13.93, 11.87], [2.77, 10.67, 12.7], [2.77, 13.31, 13.08], [0.92, 12.07, 13.73], [0.92, 14.53, 14.34], [2.77, 10.85, 14.98], [2.77, 13.11, 15.41], [0.92, 11.42, 16.26], [0.92, 13.71, 16.6], [2.77, 10.06, 17.37], [2.77, 12.5, 17.98], [0.92, 11.02, 18.55], [0.92, 14.18, 18.83], [2.77, 10.54, 20.01], [2.77, 13.58, 20.02], [0.92, 12.29, 20.41], [0.93, 12.93, 35.68], [2.78, 0.04, 35.69], [0.93, 0.04, 33.88], [2.78, 12.93, 33.85], [0.93, 12.93, 31.9], [2.78, 0.04, 31.9], [0.93, 0.04, 29.98], [2.78, 12.93, 29.98], [0.93, 12.93, 28.04], [2.78, 0.04, 28.04], [0.93, 0.04, 26.12], [2.77, 12.96, 26.1], [0.93, 12.93, 24.13], [2.78, 0.02, 24.06], [0.93, 0.03, 22.08], [2.78, 12.84, 22.21], [0.93, 9.25, 35.68], [2.78, 11.09, 35.69], [0.93, 11.09, 33.88], [2.78, 9.25, 33.85], [0.93, 9.25, 31.9], [2.78, 11.09, 31.9], [0.93, 11.09, 29.98], [2.78, 9.25, 29.98], [0.93, 9.25, 28.04], [2.78, 11.09, 28.04], [0.93, 11.12, 26.15], [2.77, 9.24, 26.14], [0.93, 9.26, 24.26], [2.78, 11.1, 24.23], [0.93, 11.01, 22.34], [2.78, 9.27, 22.27], [0.93, 5.56, 35.68], [2.78, 7.41, 35.69], [0.93, 7.41, 33.88], [2.78, 5.57, 33.85], [0.93, 5.56, 31.9], [2.78, 7.41, 31.9], [0.93, 7.41, 29.98], [2.78, 5.56, 29.98], [0.93, 5.56, 28.04], [2.78, 7.41, 28.04], [0.93, 7.4, 26.18], [2.77, 5.55, 26.1], [0.93, 5.58, 24.15], [2.78, 7.4, 24.19], [0.93, 7.52, 22.45], [2.77, 5.54, 22.13], [0.93, 1.88, 35.68], [2.78, 3.72, 35.69], [0.93, 3.72, 33.88], [2.78, 1.88, 33.85], [0.93, 1.88, 31.9], [2.78, 3.72, 31.9], [0.93, 3.72, 29.98], [2.78, 1.88, 29.98], [0.93, 1.88, 28.04], [2.78, 3.72, 28.04], [0.93, 3.7, 26.14], [2.77, 1.87, 26.08], [0.93, 1.86, 24.12], [2.78, 3.72, 24.14], [0.93, 3.78, 22.36], [2.77, 1.88, 22.18]], "relaxed_positions_A": [[0.92, 4.71, 7.51], [2.77, 0.96, 8.0], [2.77, 3.28, 8.38], [0.92, 1.69, 9.17], [0.92, 3.92, 9.6], [2.77, 0.26, 10.28], [2.77, 2.71, 10.84], [0.92, 1.48, 11.47], [0.92, 4.1, 11.87], [2.77, 0.84, 12.7], [2.77, 3.48, 13.08], [0.92, 2.25, 13.73], [0.92, 4.7, 14.34], [2.77, 1.03, 14.98], [2.77, 3.29, 15.34], [0.92, 1.62, 16.17], [0.92, 3.87, 16.59], [2.77, 0.24, 17.22], [2.77, 2.75, 17.79], [0.92, 1.58, 18.4], [0.92, 4.03, 18.92], [2.77, 0.99, 19.71], [2.77, 3.57, 20.37], [0.93, 2.18, 20.56], [0.92, 9.62, 7.51], [2.77, 5.88, 8.0], [2.77, 8.19, 8.38], [0.92, 6.6, 9.17], [0.92, 8.83, 9.6], [2.77, 5.17, 10.28], [2.77, 7.62, 10.84], [0.92, 6.39, 11.47], [0.92, 9.02, 11.87], [2.77, 5.75, 12.7], [2.77, 8.4, 13.08], [0.92, 7.16, 13.73], [0.92, 9.62, 14.34], [2.77, 5.94, 14.98], [2.77, 8.27, 15.38], [0.92, 6.61, 16.12], [0.92, 8.82, 16.73], [2.77, 5.15, 17.1], [2.77, 7.6, 17.83], [0.92, 6.26, 18.29], [0.92, 8.71, 19.17], [2.77, 5.6, 19.46], [2.77, 7.89, 20.37], [0.92, 6.4, 20.56], [0.92, 14.53, 7.51], [2.77, 10.79, 8.0], [2.77, 13.1, 8.38], [0.92, 11.51, 9.17], [0.92, 13.74, 9.6], [2.77, 10.08, 10.28], [2.77, 12.53, 10.84], [0.92, 11.3, 11.47], [0.92, 13.93, 11.87], [2.77, 10.67, 12.7], [2.77, 13.31, 13.08], [0.92, 12.07, 13.73], [0.92, 14.53, 14.34], [2.77, 10.85, 14.98], [2.77, 13.1, 15.4], [0.92, 11.41, 16.26], [0.92, 13.66, 16.63], [2.77, 10.05, 17.31], [2.77, 12.46, 18.0], [0.92, 10.95, 18.57], [0.92, 14.15, 18.83], [2.77, 10.43, 19.96], [2.77, 13.56, 20.04], [0.93, 12.26, 20.39], [0.93, 12.93, 35.72], [2.78, 0.03, 35.73], [0.93, 0.03, 33.92], [2.77, 12.93, 33.89], [0.93, 12.93, 31.94], [2.77, 0.03, 31.95], [0.93, 0.03, 30.02], [2.77, 12.93, 30.02], [0.93, 12.93, 28.08], [2.77, 0.03, 28.08], [0.93, 0.03, 26.14], [2.77, 12.96, 26.13], [0.93, 12.92, 24.15], [2.77, 0.01, 24.09], [0.93, 0.01, 22.08], [2.77, 12.83, 22.24], [0.93, 9.24, 35.72], [2.78, 11.08, 35.73], [0.93, 11.08, 33.92], [2.77, 9.24, 33.89], [0.93, 9.24, 31.94], [2.77, 11.09, 31.95], [0.93, 11.08, 30.02], [2.77, 9.24, 30.02], [0.93, 9.24, 28.08], [2.77, 11.08, 28.08], [0.93, 11.11, 26.17], [2.77, 9.24, 26.17], [0.93, 9.25, 24.27], [2.77, 11.09, 24.26], [0.93, 10.98, 22.3], [2.77, 9.27, 22.31], [0.93, 5.56, 35.72], [2.78, 7.4, 35.73], [0.93, 7.4, 33.92], [2.77, 5.56, 33.89], [0.93, 5.56, 31.94], [2.77, 7.4, 31.95], [0.93, 7.4, 30.02], [2.77, 5.56, 30.02], [0.93, 5.56, 28.08], [2.77, 7.4, 28.08], [0.93, 7.4, 26.2], [2.77, 5.55, 26.14], [0.93, 5.57, 24.17], [2.77, 7.39, 24.2], [0.93, 7.53, 22.44], [2.77, 5.54, 22.17], [0.93, 1.87, 35.72], [2.78, 3.71, 35.73], [0.93, 3.71, 33.92], [2.77, 1.87, 33.89], [0.93, 1.87, 31.94], [2.77, 3.72, 31.95], [0.93, 3.72, 30.02], [2.77, 1.87, 30.02], [0.93, 1.87, 28.08], [2.77, 3.72, 28.08], [0.93, 3.7, 26.17], [2.77, 1.86, 26.11], [0.93, 1.86, 24.15], [2.77, 3.72, 24.15], [0.93, 3.78, 22.35], [2.77, 1.87, 22.24]], "largest_force_eV_per_A": 0.047}, "run_times": ["structure search with the learned potential PET-MAD and D3 (136 atoms): 220 s on 16 vCPUs (Intel Xeon).", "r²SCAN+rVV10 relaxation of a slab in our DFT code, 8 runs (64 to 136 atoms): 72 to 741 s each on 16 vCPUs (AMD EPYC, Intel Xeon).", "r²SCAN+rVV10 single point of a slab in our DFT code, 8 runs (64 to 136 atoms): 30 to 504 s each on 16 vCPUs (AMD EPYC, Intel Xeon)."]}